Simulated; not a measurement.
{"film": "amorphous In–Ga oxide (In:Ga = 3:1)", "defect": "one H in an oxygen vacancy", "method": "Plane-wave PAW DFT in VASP 6.6.1, with the potentials In_d, Ga_d_GW, Zn, O and H, at 450 eV, in a periodic amorphous cell of about 72 metal atoms, made self-consistent at the one k-point (¼, ¼, ¼). Each run begins with a rough one in PBEsol, which in a charged cell gives a BRMIX warning, as it starts from neutral atoms. Every run is a single point at a structure that r²SCAN relaxed in our DFT code, in a cell that a learned potential had quenched. A defect's structure is a minimum from a search about one site. It needn't be the lowest there, nor its charge the stable one. The cell has one defect for about 100 O, and a uniform background cancels any charge. Its O are matched to the perfect film's by the least movement, which also names any vacant site, and a distance from the defect is from the nearest of that site and its H. r²SCAN and LAK are meta-GGAs, and HSE06 is a screened hybrid. A shift is a core electron's binding energy, as XPS sees it, less its element's mean in the perfect cell. An initial-state shift has no hole, and is that of the depth of r²SCAN's 1s level, for the metals too. A shift with the hole comes from the cost in total energy of taking an electron from one atom's O 1s, In 3d, Ga 2p or Zn 2p shell and out of the cell, while the valence electrons relax, without spin, and the atoms and the other core electrons are held. That cost less the 1s level's depth is set against its mean over eight O, or two atoms of that metal, drawn at random from the perfect cell, and the difference is added to the initial-state shift. A defect's cell is aligned with the perfect one on the levels of the half of the atoms that lie furthest from the defect. The atoms described are any hydroxyl's O, the nearest metal to any H on metal and, where electrons are trapped, the nearby metal or pair of metals whose spheres gain most s electrons in r²SCAN. Beside an H, those must also match the metals that hold the electrons in our DFT code. If that leaves no O or no metal, the most changed one is added, which is that within 4 Å whose 1s level the defect moves most, up or down. In, Ga and Zn count as bonded to O within 2.65, 2.35 and 2.5 Å, and to H within 2.45, 2.2 and 2.25, and H to O within 1.3.", "film's_making": "The film is modelled by 8 cubic, periodic and stoichiometric cells of 180 atoms, with no surface and no hydrogen of their own. A learned potential cooled each from a melt, at 10 K/ps from 1,900 to 700 K, at no pressure. r²SCAN relaxed the cells to zero pressure, though a cube keeps a shear stress of about 1 GPa, and aged them: it put a vacancy (neutral, and +2) or a proton at each O, or a hydride beside each metal atom, relaxed, undid that and relaxed again, and kept any form that was over 0.04 eV lower with no O–O or metal–metal bond. A wider search can still find lower ones. A sputtered or ALD film isn't made so, and its structure may differ.", "known_errors": "An initial-state shift can have the wrong sign beside a defect: in our first 450 or so defects, r²SCAN's hole added 0.4 to 1.0 eV at a hydroxyl, and took 0.3 to 1.0 eV from a metal with trapped electrons, 0.2 ± 0.1 from a hydride's metal and 0.1 ± 0.2 from an O beside a vacancy. Beside a charged defect that was alone, with no free carriers, the shifts would be roughly 0.2 eV higher for each positive charge and lower for each negative one, which can be 100% of them, and that isn't added. The few drawn atoms leave the zero of the shifts with a hole unsure by about 0.04 eV, or 8% of a shift of 0.5 eV. In five defects' cells, a cutoff of 600 eV or four k-points moved r²SCAN's shifts by at most 0.01 eV, or 2% of their mean size. Between gases, such shifts were within about 5% of those of PySCF with all electrons, though each metal had only two or three gases. No larger cell was tried, and no second code has repeated a film.", "lab_check": "Against hydroxyls' measured O 1s shifts in eight crystalline hydroxides and oxyhydroxides, r²SCAN's were 14% (0.16 eV) off on average, mostly too small, which passes our bar of 25%. LAK's and HSE06's were 12% off. In amorphous InGaZnO₄, ZnGa₂O₄ and ZnAl₂O₄, seven separations of O 1s from a metal's line, less the same in that metal's own oxide, were 92% (0.23 eV) off in r²SCAN, which misses that bar, though the sources themselves scatter by 0.1 to 0.3 eV. The shifts of metal–metal bonds in GaSe and InSe had the right sign and were 33% too small, but are too few for a test. No shift at a vacancy or a hydride was checked.", "series": "XPS shifts: single H atoms in oxygen vacancies in amorphous In–Ga oxide (In:Ga = 3:1)", "cell": {"name": "cell 2, site 136", "atoms_with_no_defect": "In54 Ga18 O108", "side_Å": 13.36, "film's_density_g/cm³": 6.51}, "charge": "−1", "hydrogen_is": "H on metal", "metals_about_the_vacant_site_in_the_perfect_film": "In3Ga", "atoms_within_4_Å_of_the_defect_or_described_below,_by_their_numbers_in_this_cell,_xyz_in_Å": "the vacant site: -0.26 0.46 0.42; H 179: 0.00 0.00 0.00; Ga 63: 0.19 0.26 -1.64; In 12: -0.92 -1.22 1.30; In 9: -2.38 1.79 -0.05; O 77: -2.70 -0.50 0.30; O 107: 1.43 1.74 -1.52; O 117: -1.38 1.32 -1.96; O 129: -1.16 0.26 3.07; O 108: -0.87 -2.70 -0.28; O 114: 1.52 -0.91 -2.28; O 140: 0.74 -1.52 2.45; O 115: -1.10 -1.14 -2.54; In 51: 2.53 -0.98 1.50; O 166: -2.14 2.48 1.92; O 80: 0.55 2.93 2.31; In 29: 0.31 -2.72 -2.21; In 31: -2.64 -2.03 -1.26; In 19: 0.36 1.55 3.76; O 155: -1.52 3.72 -0.48; O 172: 3.14 0.99 1.59; In 46: 3.16 -1.74 -1.02; In 41: 3.22 1.93 -0.26; In 40: -0.28 3.16 -2.23; Ga 58: -2.76 1.32 3.31", "about_this_form": ["A wider search in r²SCAN has since found a lower form at this site and charge.", "In r²SCAN this form's highest filled level lies over the conduction edge or within 0.3 eV of it, so in a larger cell the band may take its electrons.", "Its H is bonded as at charge +1, and metals nearby trap the two further electrons. Except in Ga-rich films with no In, such forms nearly always lie over their site's form at +1 in HSE06, even with the Fermi level at the conduction edge.", "The film doesn't go back once this defect is undone, so its changes include a lasting rearrangement."], "atoms": [{"line": "O 1s of atom 155", "is": "the most changed O within 4 Å", "neighbours_(and_how_many_O_each_metal_has)": "In at 2.10 Å (5 O), In at 2.16 Å (5 O), In at 2.22 Å (6 O)", "from_the_defect_Å": 3.62, "in_the_perfect_film": "Ga at 1.97 Å (4 O), In at 2.18 Å (6 O), In at 2.26 Å (6 O), In at 2.30 Å (6 O)", "moved_from_there_Å": 0.21, "initial-state_shift_in_r²SCAN_eV": -0.12, "of_which_the_change_from_the_perfect_film_eV": -0.76, "shift_with_the_hole_eV": {"r²SCAN": -0.33, "LAK": -0.37, "HSE06": -0.33}}, {"line": "Ga 2p of atom 63", "is": "the nearest metal to an H on metal", "neighbours": "O at 1.88, 1.92, 1.94 and 2.11 Å; H at 1.67 Å; nearest metal In at 3.00 Å", "from_the_defect_Å": 1.67, "in_the_perfect_film": "O at 1.81, 1.83, 1.86 and 1.90 Å; nearest metal In at 2.93 Å", "moved_from_there_Å": 0.44, "initial-state_shift_in_r²SCAN_eV": 0.46, "of_which_the_change_from_the_perfect_film_eV": 0.07, "shift_with_the_hole_eV": {"r²SCAN": 0.16, "LAK": 0.23, "HSE06": 0.16}}, {"line": "In 3d of atom 51", "is": "a metal with a share of the trapped electrons", "neighbours": "O at 2.07, 2.09 and 2.20 Å; nearest metal In at 2.71 Å", "from_the_defect_Å": 3.1, "in_the_perfect_film": "O at 2.11, 2.13, 2.14, 2.20, 2.27 and 2.27 Å; nearest metal In at 3.11 Å", "moved_from_there_Å": 2.29, "s_electrons_gained_in_r²SCAN": 0.23, "initial-state_shift_in_r²SCAN_eV": 0.03, "of_which_the_change_from_the_perfect_film_eV": 0.42, "shift_with_the_hole_eV": {"r²SCAN": -0.71, "LAK": -0.77, "HSE06": -0.8}}], "other_atoms_within_4_Å": {"columns": "the atom (and its neighbours), its distance from the defect in Å, its initial-state shift in r²SCAN, and the change in that from the perfect film, in eV", "rows": ["In 12 (5 O and 1 H, was 5 O) 2.01 0.28 0.34", "In 9 (5 O, was 6 O) 2.55 0.25 -0.03", "O 77 (In4) 2.63 0.49 0.45", "O 107 (In3Ga) 2.72 0.01 -0.19", "O 117 (In3Ga) 2.74 0.34 -0.49", "O 129 (In3Ga) 2.81 0.20 0.44", "O 108 (In4) 2.85 -0.02 -0.21", "O 114 (In3Ga) 2.89 0.14 -0.49", "O 140 (In3) 2.98 -0.10 0.29", "O 115 (In3Ga, was In4) 3.00 0.12 0.07", "O 166 (InGa2) 3.15 -0.19 -0.06", "O 80 (In2Ga, was In3) 3.22 -0.28 -0.14", "In 29 (6 O) 3.53 -0.40 0.18", "In 31 (5 O) 3.56 0.28 0.20", "In 19 (4 O, was 5 O) 3.57 0.09 0.06", "O 172 (In3) 3.63 -0.30 0.05", "In 46 (5 O) 3.75 -0.41 -0.33", "In 41 (5 O) 3.76 -0.15 0.07", "In 40 (6 O) 3.78 -0.52 -0.60", "Ga 58 (5 O) 3.93 0.01 0.02"]}, "initial-state_shifts_in_r²SCAN_of_the_cell's_107_O": {"mean_change_from_the_perfect_film_of_the_12_within_4_Å_eV": -0.09, "greatest_eV": {"here": 0.8, "at_the_same_sites_in_the_perfect_film": 0.83}, "number_over_+0.8_eV": {"here": 1, "at_the_same_sites_in_the_perfect_film": 1}}, "rough_addition_to_the_shifts_beside_the_defect_if_it_were_alone,_with_no_background_or_free_carriers,_as_a_point_charge_in_the_film's_calculated_static_permittivity_eV": -0.17, "mean_seconds_for_one_hole_on_16_vCPUs,_with_the_last_two_starting_from_r²SCAN's_orbitals": {"the start in PBEsol": 269, "r²SCAN": 431, "LAK": 813, "HSE06": 2734}, "run_times": ["r²SCAN ground state, with core levels and field gradients, in VASP, 2 runs (180 atoms): 709 to 739 s each on 16 vCPUs (AMD EPYC).", "single points with a core hole in r²SCAN, then LAK, then HSE06, in VASP, 3 runs (180 atoms): 3,521 to 4,912 s each on 16 vCPUs (AMD EPYC, Intel Xeon).", "LAK ground state, with core levels and field gradients, in VASP (180 atoms): 901 s on 16 vCPUs (Intel Xeon).", "HSE06 ground state, with core levels and field gradients, in VASP (180 atoms): 3,302 s on 16 vCPUs (AMD EPYC)."]}